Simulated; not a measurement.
{"formula": "Ca2NiIr3Ga4", "space_group": "P-4m2", "property": "plasma frequency and Fermi velocity", "method": {"name": "r²SCAN", "program": "The DFT code and BoltzTraP2 26.3.1", "known_error": "In our tests on 28 metals, its plasma frequencies missed the measured ones by 13% in the median and were mostly too high, most of all in the magnets Fe and FeSn, at 1.7 and 2.6 times the measured."}, "notes": ["BoltzTraP2 interpolated the bands from 126 irreducible k-points. The sums over the Fermi surface are at 300 K, without spin–orbit coupling. The plasma frequency is Drude's, unscreened. All electrons are taken to have one mean free path λ, which isn't calculated. Correlations that make electrons heavier are left out."], "values": {"plasma_frequency_eV": 4.02, "rms_fermi_velocity_1e5_m_per_s": 5.67, "resistivity_times_mean_free_path_1e-16_ohm_m2": 17.6, "lowest_plasma_frequency_eV": 3.33, "highest_plasma_frequency_eV": 4.32, "resistivity_times_mean_free_path_along_best_axis_1e-16_ohm_m2": 15.2, "resistivity_times_mean_free_path_along_worst_axis_1e-16_ohm_m2": 26.0}, "structure": {"cell": {"a": 4.126, "c": 10.403}, "sites": [["Ca", "2g", 0, 0.5, 0.2458], ["Ni", "1a", 0, 0, 0], ["Ir", "1b", 0.5, 0.5, 0], ["Ir", "2g", 0, 0.5, 0.6365], ["Ga", "1c", 0.5, 0.5, 0.5], ["Ga", "1d", 0, 0, 0.5], ["Ga", "2g", 0, 0.5, 0.8746]], "relaxed_in": "r²SCAN", "starting_structure": "a calculated one from the Alexandria database"}, "ground_state": {"method": "r²SCAN", "program": "dft", "energy_above_hull_meV_per_atom": 3, "magnetic_order": "none"}, "notes_on_the_results": {"notes": ["The plasma frequency is 4.32 eV in the ab plane and 3.33 along c, with a root mean square of 4.02. On their own k-mesh, these sums have 0.34 states per eV and atom at the Fermi level.", "The resistivity times λ is 15.2 × 10⁻¹⁶ Ω m² in the ab plane and 26.0 along c, with a harmonic mean of 17.6."]}, "run_times": {"this_property": ["r²SCAN single point with band energies (10 atoms, 256 k-points, bands at 50 k-points): 25 s on 4 vCPUs (AMD EPYC).", "r²SCAN single point with band energies, 2 runs (10 atoms, 256 k-points): 15 s (bands at 126 k-points) and 25 s (bands at 320 k-points) on 16 vCPUs (AMD EPYC).", "BoltzTraP2, band interpolation and Boltzmann transport, 2 runs (10 atoms, 10 bands): 4 s (126 irreducible k-points) and 5 s (50 irreducible k-points) on 4 vCPUs (AMD EPYC).", "Together these used 13 vCPU-minutes."]}}